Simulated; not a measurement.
{"formula": "CaSn2Br6", "space_group": "C2/m", "property": "effective masses", "method": {"name": "r²SCAN+rVV10 without spin–orbit coupling or phonons, as the bare bands' conductivity masses, averaged over each edge's carriers at 300 K", "program": "The DFT code and BoltzTraP2 26.3.1", "known_error": "In our tests against HSE06 with spin–orbit coupling, r²SCAN's mean masses were 8% off for the electrons of 12 semiconductors and 13% off for the holes of nine, which were mostly too light."}, "notes": ["A carrier's mass is the harmonic mean over directions.", "The distance to the next band is the least at one k-point, among the states within 0.1 eV of the edge.", "Spin–orbit coupling on its heavy atoms can change the masses markedly.", "Coordinates of k are in the reciprocal axes of the conventional cell.", "The remaining notes are on the crystal's structure and ground state.", "The gap of a halide in r²SCAN+rVV10 is typically 25 to 35% too narrow, by our tests."], "caution": "The crystal's structure or ground state is in some doubt; see the notes after the results.", "structure": {"cell": {"a": 14.457, "b": 4.249, "c": 9.07, "beta": 86.98}, "sites": [["Ca", "2a", 0, 0, 0], ["Sn", "4i", 0.3811, 0, 0.6257], ["Br", "4i", -0.0358, 0, 0.3104], ["Br", "4i", 0.2487, 0, 0.3274], ["Br", "4i", 0.3692, 0, 0.9413]], "relaxed_in": "r²SCAN+rVV10", "starting_structure": "a calculated one from the Alexandria database"}, "values": {"electron_mass_mₑ": 0.59, "electron_masses_by_direction_mₑ": {"along b": 0.3, "at 9° from the normal to the bc plane": 0.85, "at 9° from c": 1.8}, "electron_density_of_states_mass_mₑ": 0.73, "effective_density_of_conduction_states_at_300_K_per_cm3": 1.5e+19, "conduction_bottom_at": "zone-boundary point k = (1, 0, 0.5)", "distance_to_the_next_conduction_band_eV": 0.63, "hole_mass_mₑ": 1.2, "hole_masses_by_direction_mₑ": {"along b": 0.73, "at 2° from a": 0.98, "at 2° from the normal to the ab plane": 12}, "hole_density_of_states_mass_mₑ": 1.9, "effective_density_of_valence_states_at_300_K_per_cm3": 6.5e+19, "valence_top_at": "zone-boundary point k = (1, 0, 0)", "distance_to_the_next_valence_band_eV": 0.02}, "ground_state": {"method": "r²SCAN+rVV10", "program": "dft", "energy_above_hull_meV_per_atom": 7, "magnetic_order": "none"}, "notes_on_the_results": {"notes": ["The remaining notes are on the crystal's structure and ground state.", "The crystal's relaxation moved far from the starting structure."]}, "run_times": {"this_property": ["r²SCAN+rVV10 single point with band energies, 5 runs (9 atoms, 40 k-points): from 6 s (bands at 58 k-points) to 14 s (bands at 320 k-points) on 16 vCPUs, summing to 50 s.", "r²SCAN+rVV10 single point with band energies (9 atoms, 40 k-points, bands at 37 k-points): 17 s on 4 vCPUs (Intel Xeon).", "BoltzTraP2, band interpolation and Boltzmann transport (9 atoms, 3 bands, 609 irreducible k-points): 41 s on 4 vCPUs (Intel Xeon).", "Together these used 17 vCPU-minutes."]}}